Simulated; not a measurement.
{"title": "Later ligand exchange, on hydroxylated α-Al₂O₃(0001), with 15.3 bridging OH per nm²: first SiH₂(NEt₂)₂ binds at O–H and loses NEt₂ as HNEt₂; and in this step the grafted group loses NEt₂ as HNEt₂ to another O–H", "sort": "later ligand exchange", "process": "Steps of this sort occur in a precursor's half-cycle of atomic layer deposition. These molecules and this surface are one of many combinations that were calculated for comparison, and need not be a working process.", "equation": "O–H* + O–SiH₂(NEt₂)* → (O)₂SiH₂* + HNEt₂", "notation": "A star marks what is bound to the surface. The atoms before a grafted atom count the surface's hydrogens that its ligands have taken, and it may be bonded to more. NEt₂ is diethylamido.", "surface": "hydroxylated α-Al₂O₃(0001), with 15.3 bridging OH per nm², carrying the product of O–H* + SiH₂(NEt₂)₂ → O–SiH₂(NEt₂)* + HNEt₂. Its Si atom is bonded to one O of the face's own", "molecules": ["SiH₂(NEt₂)₂, bis(diethylamino)silane (BDEAS)", "HNEt₂, diethylamine"], "series": [{"series": "on several surfaces: first SiH₂(NEt₂)₂ binds at X–H and loses NEt₂ as HNEt₂; and in this step the grafted group loses NEt₂ as HNEt₂ to another X–H", "what_changes": "the surface", "here": "hydroxylated α-Al₂O₃(0001), with 15.3 bridging OH per nm²"}, {"series": "on hydroxylated α-Al₂O₃(0001), with 15.3 bridging OH per nm²: first SiH₂L₂ binds at O–H and loses L as HL; and in this step the grafted group loses L as HL to another O–H", "what_changes": "the ligand L", "here": "NEt₂"}, {"series": "on hydroxylated α-Al₂O₃(0001), with 15.3 bridging OH per nm²: SiH₂(NEt₂)₂ loses one NEt₂ after another, the first as it arrives from the gas", "what_changes": "the number of ligands already lost", "here": 1}], "method": {"slab": "The slab was cut from the bulk crystal, with 4 Al–O₃–Al layers, of which the lowest is held. Each outer Al was replaced by three H. Its back is bare and relaxed. The cell has r²SCAN+rVV10's own lattice constants. For this record DFT relaxed all but the 35 held atoms of the slab's 171 (Al₄₉SiC₄H₃₂NO₈₄), in a periodic cell of 12.58 by 12.58 Å at 120° (1.37 nm²) that is 25 Å high.", "dft": "Plane-wave PAW DFT in our DFT code, with a cutoff of 540 eV (around which the plane waves fade out), the Γ point alone, Gaussian smearing of 0.01 eV and a dipole correction. Each gas is one molecule in a box, at the same cutoff. Structures were converged on r²SCAN+rVV10's own forces, to 0.03 eV/Å unless a doubt says otherwise, by our optimiser, in which a learned potential only chooses the next point. Each energy is then a single point with a search for lower electronic states, magnetic ones included. The values in HSE06-D3(BJ), rev-vdW-DF2, RPBE and ωB97M-V are such single points on r²SCAN+rVV10's structures, and not those methods' own minima or saddles. RPBE has no dispersion term, so can put a state that dispersion binds, as it does a large adsorbed molecule, far too high.", "search": "Paths were searched with the potential PET-MAD (PET-MAD-S 1.6, learned from r²SCAN without spin), with D3(BJ) added. From 9 choices of reacting atoms it relaxed 224 poses with the bonds half made, tried to climb from 32 of them to saddles, and drove the bonds from 20 other starts, and found 30 paths, repeats included. The choices were of these sorts: at an OH bonded to two Al, with that group's own hydrogen; at an OH bonded to two Al, with the proton of a neighbour, an OH bonded to two Al. A second learned potential made 181 further searches for saddles. 8 of the lowest paths were then tried in DFT. The record gives one that runs downhill from the gas if there is one, and otherwise the lowest, preferring those without side reactions. Each saddle has a negative curvature in DFT, and was followed down on both sides. A lower path, or another reaction altogether, may exist.", "zero_point_terms": "They are harmonic, from the vibrations of 18 atoms at and around the reacting bonds, with all the others held. Each is for r²SCAN+rVV10's own states, and needn't suit a method whose value is between others. None is given for a value whose free molecule isn't wholly among those atoms. ", "warnings": "The optimiser's points go through the program's interface for dynamics, which can warn of a trajectory's energy whenever the search jumps to an unrelated structure. A real change of electronic state at a given structure shows against its single point, and is then listed as a doubt."}, "known_errors": ["This sort of step missed our check against measurements. Against 4 measured apparent activation energies, of silanes with silica's OH and of water with Al–CH₃, with zero-point terms added, r²SCAN+rVV10 was off by 0.27 eV on average (31% of their mean size), and too low in 2. On the same structures the error was 0.26 eV (30%) in HSE06-D3(BJ), 0.28 eV (33%) in rev-vdW-DF2, 0.48 eV (56%) in RPBE. Of 5 differences over 0.3 eV between those cases, r²SCAN+rVV10 had the right sign in 3, and was off by 0.45 eV (55%) on average. One reference was measured in supercritical CO₂, and one is our slope through two measured rates. No barrier of a metal precursor, or on a nitride, was checked. As a rough test of energies, one molecule's ligand exchanges in r²SCAN+rVV10 released this share of a whole cycle's measured heat, which includes the film's condensation: 72% for Al₂O₃.", "In 97 random steps of this kind, searched with one potential, a second search with twice the tries found a path more than 0.1 eV lower, or one with no barrier, in 16, where barriers averaged 0.9 eV. Three slower ones hadn't ended, and neither search can find a mechanism that wasn't among its routes.", "On our structures, mostly of non-metals, VASP's single points repeated 133 of r²SCAN+rVV10's barriers to 0.008 eV on average (1% of their mean size), and 159 reaction energies to 0.012 eV (1%). A finer k-mesh moved such values by under 0.01 eV on average (under 1%), and by 0.17 eV at most.", "Energies are electronic ones, extrapolated to no smearing, with no zero-point, thermal or entropy terms and no spin–orbit coupling. They hold for this slab and coverage, and the slab's size wasn't varied for this case."], "doubts": ["Some of these results are doubtful; see the notes after them."], "reacting_bonds": {"site_and_mechanism": "at an OH bonded to two Al, with the proton of a neighbour, an OH bonded to two Al", "bonds_to_form": ["H134–N159", "Si154–O128"], "bonds_to_break": ["O113–H134"], "bonds_free_to_break_or_stay": ["Si154–N159"]}, "outcome": "One saddle was found on the path.", "values": [{"quantity": "barrier", "definition": "The energy of the saddle less that of the surface before the step. The path itself starts 0.30 eV above the latter, and no barrier between those two was calculated.", "eV": {"r²SCAN+rVV10": 0.81, "HSE06-D3(BJ)": 0.81, "rev-vdW-DF2": 0.76, "RPBE": 1.02, "ωB97M-V": 0.92}, "agreement": "The slab's 4 methods with dispersion span 0.16 eV, or 20% of r²SCAN+rVV10's value.", "zero_point_term_to_add_eV": {"r²SCAN+rVV10": -0.09}}, {"quantity": "reverse barrier", "definition": "The energy of the saddle less that of the path's end.", "eV": {"r²SCAN+rVV10": 0.32, "HSE06-D3(BJ)": 0.32, "rev-vdW-DF2": 0.35, "RPBE": 0.42, "ωB97M-V": 0.37}, "agreement": "The slab's 4 methods with dispersion span 0.05 eV, or 16% of r²SCAN+rVV10's value.", "zero_point_term_to_add_eV": {"r²SCAN+rVV10": -0.15}}, {"quantity": "reaction energy", "definition": "The energy of the products apart less that of the surface before the step. It's negative where the step releases energy. The surface after was relaxed from this path's end, and may not be in its lowest form.", "eV": null, "withheld_because": ["The surface after the step isn't the equation's product, since Si154–O128 parted again as it relaxed."]}, {"quantity": "reaction energy to the lowest product found", "definition": "The same equation's energy, to the lowest product of a separate search over sites and conformers, which a learned potential proposed and DFT relaxed. No path to that product was calculated. This case's series take this value. Its route or site, before it relaxed: with the Si set on three O of the face's, in a search over the places beside its anchor. In it O133 is bonded to Si154, Al107 and Al105; Si154 is bonded to H156, H155, O114 and O133.", "eV": {"r²SCAN+rVV10": 0.46, "HSE06-D3(BJ)": 0.47, "rev-vdW-DF2": 0.43, "RPBE": -0.49, "ωB97M-V": 0.48}, "agreement": "The slab's 4 methods with dispersion agree on the sign, and span 0.05 eV, or 11% of r²SCAN+rVV10's value. RPBE, without dispersion, has the opposite sign to r²SCAN+rVV10."}, {"quantity": "reaction energy before anything leaves", "definition": "The energy of the path's end less that of the surface before the step.", "eV": {"r²SCAN+rVV10": 0.49, "HSE06-D3(BJ)": 0.49, "rev-vdW-DF2": 0.41, "RPBE": 0.61, "ωB97M-V": 0.55}, "agreement": "The slab's 4 methods with dispersion agree on the sign, and span 0.14 eV, or 29% of r²SCAN+rVV10's value. RPBE, without dispersion, has the same sign as r²SCAN+rVV10.", "zero_point_term_to_add_eV": {"r²SCAN+rVV10": 0.06}}, {"quantity": "desorption energy of what leaves", "definition": "The energy of the products apart less that of the path's end. It includes the surface's relaxation afterwards, and no barrier to it was searched for.", "eV": null, "withheld_because": ["The surface after the step isn't the equation's product, since Si154–O128 parted again as it relaxed."]}], "rate_constants": {"about": "log₁₀ of rates in s⁻¹ over one saddle at one site, by harmonic transition-state theory. Each takes its method's energies, and r²SCAN+rVV10's quantum vibrations of the atoms that the zero-point terms cover, with those under 50 cm⁻¹ raised to that. The spread is that of the methods with dispersion. It isn't the whole error, since tunnelling, other paths, anharmonic motion and the other atoms' entropy are left out. None is given where a barrier is too low for the theory, or from a molecule that the method binds by under 3kT. They haven't been checked against measurements, and aren't rates of growth or etching.", "tables": [{"of": "From the surface before the step over the saddle. ", "rates": [{"celsius": 100, "log10_per_second": {"r²SCAN+rVV10": 2.6, "HSE06-D3(BJ)": 2.6, "rev-vdW-DF2": 3.3, "RPBE": -0.3, "ωB97M-V": 1.1}, "spread_in_decades": 2.2}, {"celsius": 200, "log10_per_second": {"r²SCAN+rVV10": 4.6, "HSE06-D3(BJ)": 4.6, "rev-vdW-DF2": 5.1, "RPBE": 2.3, "ωB97M-V": 3.5}, "spread_in_decades": 1.6}, {"celsius": 300, "log10_per_second": {"r²SCAN+rVV10": 5.9, "HSE06-D3(BJ)": 5.9, "rev-vdW-DF2": 6.4, "RPBE": 4.0, "ωB97M-V": 5.0}, "spread_in_decades": 1.4}, {"celsius": 400, "log10_per_second": {"r²SCAN+rVV10": 6.8, "HSE06-D3(BJ)": 6.8, "rev-vdW-DF2": 7.2, "RPBE": 5.2, "ωB97M-V": 6.0}, "spread_in_decades": 1.2}]}, {"of": "Backwards from the path's end over the saddle. The molecule can desorb instead, so this doesn't rank gases by how readily they react.", "rates": [{"celsius": 100, "log10_per_second": {"r²SCAN+rVV10": 10.4, "HSE06-D3(BJ)": null, "rev-vdW-DF2": 10.1, "RPBE": null, "ωB97M-V": null}}, {"celsius": 200, "log10_per_second": {"r²SCAN+rVV10": null, "HSE06-D3(BJ)": null, "rev-vdW-DF2": 10.7, "RPBE": null, "ωB97M-V": null}}]}]}, "notes": ["Where two minima follow each other on the path, the saddle between them wasn't located. They can differ in conformation or in bonding."], "states": {"about": "All of these are r²SCAN+rVV10's, unless a key names another method. An atom's number is its place in the cell, and a bonded neighbour is any atom within about 1.3 times the sum of the covalent radii, which at a saddle can be a mere contact. Energies count from the surface before the step, with any arriving gas far away. An imaginary wavenumber is from DFT's curvature along a direction that the optimiser's model gave, so its size is a lower limit. Stiff vibrations are the harmonic ones above 1300 cm⁻¹, of the atoms around the reacting bonds alone. A slab's gap and edges are those of the whole thin slab at its k-points, surface states and underside included, so they aren't the material's own. Where a molecule has no bound empty level, its LUMO is a state of its box. The dipole is the whole cell's, and is positive where its positive end is on top.", "in_order": [{"state": "the surface before the step", "is": "a minimum", "energy_eV": 0.0, "lengths_Å": {"H134–N159": 4.32, "Si154–O128": 3.13, "O113–H134": 0.96, "Si154–N159": 1.74}, "bonded_neighbours_Å": {"O113": "H134 0.96, Al109 1.82, Al99 1.93", "O128": "H150 0.97, Al109 1.81, Al100 1.91", "H134": "O113 0.96", "Si154": "H156 1.49, H155 1.49, O114 1.63, N159 1.74", "N159": "C158 1.47, C160 1.47, Si154 1.74"}, "bader_charges_e": {"O113": -1.44, "O128": -1.5, "H134": 0.57, "Si154": 3.06, "N159": -1.52}, "gap_eV": {"r²SCAN+rVV10": 4.66, "HSE06-D3(BJ)": 5.22}, "band_edges_from_the_vacuum_eV": {"r²SCAN+rVV10": {"highest_filled": -5.28, "lowest_empty": -0.62}, "HSE06-D3(BJ)": {"highest_filled": -5.94, "lowest_empty": -0.72}}, "dipole_e_Å": 0.78}, {"state": "the path's start", "is": "a minimum", "energy_eV": 0.3, "lengths_Å": {"H134–N159": 4.34, "Si154–O128": 3.21, "O113–H134": 0.96, "Si154–N159": 1.71}}, {"state": "intermediate 1", "is": "a minimum", "energy_eV": 0.8, "lengths_Å": {"H134–N159": 1.77, "Si154–O128": 2.04, "O113–H134": 1.01, "Si154–N159": 1.88}, "other_bonds_since_the_reactants": "O121–Si154 formed"}, {"state": "the saddle", "is": "a saddle", "energy_eV": 0.81, "lengths_Å": {"H134–N159": 1.5, "Si154–O128": 2.0, "O113–H134": 1.1, "Si154–N159": 1.91}, "angles_deg": {"O113–H134–N159": 164, "Si154–N159–H134": 108, "N159–Si154–O128": 83}, "imaginary_wavenumber_per_cm": 226, "bonded_neighbours_Å": {"O113": "H134 1.10, Al109 1.82, Al99 2.01", "O128": "H150 0.98, Al109 1.85, Al100 2.06, Si154 2.00", "H134": "O113 1.10", "Si154": "H155 1.50, H156 1.51, O114 1.75, O128 2.00, O121 2.03, N159 1.91", "N159": "C160 1.47, C158 1.47, Si154 1.91"}, "bader_charges_e": {"O113": -1.52, "O128": -1.53, "H134": 0.58, "Si154": 3.09, "N159": -1.35}, "gap_eV": {"r²SCAN+rVV10": 4.42, "HSE06-D3(BJ)": 5.0}, "dipole_e_Å": 0.39, "other_bonds_since_the_reactants": "O121–Si154 formed"}, {"state": "the path's end", "is": "a minimum", "energy_eV": 0.49, "lengths_Å": {"H134–N159": 1.05, "Si154–O128": 1.96, "O113–H134": 1.69, "Si154–N159": 2.02}, "bonded_neighbours_Å": {"O113": "Al109 1.78, Al99 1.91", "O128": "H150 0.98, Al109 1.88, Al100 2.10, Si154 1.96", "H134": "N159 1.05", "Si154": "H155 1.50, H156 1.51, O114 1.71, O128 1.96, O121 1.97, N159 2.02", "N159": "H134 1.05, C160 1.48, C158 1.48, Si154 2.02"}, "bader_charges_e": {"O113": -1.59, "O128": -1.53, "H134": 0.48, "Si154": 3.1, "N159": -1.25}, "gap_eV": {"r²SCAN+rVV10": 4.77, "HSE06-D3(BJ)": 5.41}, "dipole_e_Å": 0.75, "other_bonds_since_the_reactants": "O121–Si154 formed"}, {"state": "the surface after the step", "is": "a minimum", "lengths_Å": {"Si154–O128": 2.55}, "stiff_vibrations_per_cm": [2191, 2231, 3610], "bonded_neighbours_Å": {"O113": "H140 0.96, Al109 1.81, Al99 1.94", "O128": "H150 0.97, Al109 1.80, Al100 1.91", "Si154": "H156 1.48, H155 1.48, O114 1.63, O121 1.67, Al100 2.66"}, "bader_charges_e": {"O113": -1.46, "O128": -1.51, "Si154": 3.09}, "gap_eV": {"r²SCAN+rVV10": 5.37, "HSE06-D3(BJ)": 6.07}, "band_edges_from_the_vacuum_eV": {"r²SCAN+rVV10": {"highest_filled": -6.05, "lowest_empty": -0.68}, "HSE06-D3(BJ)": {"highest_filled": -6.8, "lowest_empty": -0.73}}, "dipole_e_Å": 0.47, "other_bonds_since_the_reactants": "O113–H140 and O121–Si154 formed, and O121–H140 parted"}, {"state": "the leaving gas", "is": "a molecule of C₄H₁₁N", "lengths_Å": {"H134–N159": 1.02}, "bonded_neighbours_Å": {"H134": "N159 1.02", "N159": "H134 1.02, C160 1.45, C158 1.45"}, "bader_charges_e": {"H134": 0.33, "N159": -1.04}, "homo_lumo_gap_eV": {"r²SCAN+rVV10": 5.14, "HSE06-D3(BJ)": 5.57}}]}, "structures": {"about": "Positions in Å of the reacting groups and the atoms that hold them, with the vacuum along +z. The slab is periodic in its plane, so two bonded atoms may be printed a cell apart. The minima and saddles are r²SCAN+rVV10's.", "the path's start": "Al99 2.69 0.52 11.37; Al100 1.81 5.21 11.44; Al109 3.59 3.14 11.70; O113 2.40 2.05 12.61; O114 1.62 6.70 12.72; O121 0.65 4.34 12.61; O128 3.21 4.65 12.60; H134 2.78 1.74 13.44; H150 3.95 5.28 12.64; Si154 1.57 6.78 14.36; H155 0.36 7.57 14.71; H156 2.79 7.49 14.83; C157 -0.21 4.71 17.06; C158 0.23 4.72 15.60; N159 1.49 5.40 15.37; C160 2.65 4.88 16.07; C161 3.00 3.44 15.72; H162 -0.27 5.73 17.44; H163 0.48 4.15 17.69; H164 -1.19 4.25 17.15; H165 0.28 3.68 15.23; H166 -0.53 5.21 14.98; H167 3.51 5.52 15.81; H168 2.52 4.97 17.15; H169 2.20 2.75 15.99; H170 3.18 3.37 14.65; H171 3.90 3.12 16.26", "the saddle": "Al99 2.67 0.54 11.45; Al100 1.79 5.24 11.20; Al109 3.58 3.11 11.70; O113 2.35 2.14 12.62; O114 1.61 6.49 12.61; O121 0.74 4.28 12.58; O128 3.20 4.69 12.59; H134 2.33 2.64 13.60; H150 3.94 5.33 12.58; Si154 1.85 5.34 13.91; H155 0.61 5.66 14.69; H156 2.93 6.06 14.68; C157 0.86 3.68 16.90; C158 1.02 3.11 15.49; N159 2.16 3.63 14.71; C160 3.43 3.56 15.44; C161 3.84 2.13 15.80; H162 0.81 4.77 16.87; H163 1.68 3.39 17.55; H164 -0.06 3.31 17.34; H165 1.08 2.02 15.55; H166 0.12 3.33 14.92; H167 4.18 4.02 14.80; H168 3.40 4.17 16.35; H169 3.19 1.70 16.55; H170 3.83 1.48 14.92; H171 4.86 2.13 16.21", "the path's end": "Al99 2.64 0.58 11.47; Al100 1.80 5.24 11.17; Al109 3.54 3.08 11.73; O113 2.30 2.11 12.56; O114 1.60 6.52 12.58; O121 0.79 4.26 12.61; O128 3.19 4.68 12.64; H134 2.26 2.95 14.03; H150 3.95 5.31 12.63; Si154 1.82 5.39 13.85; H155 0.60 5.65 14.66; H156 2.89 6.08 14.67; C157 0.89 3.87 16.97; C158 1.01 3.18 15.63; N159 2.16 3.65 14.81; C160 3.46 3.61 15.52; C161 3.88 2.20 15.89; H162 0.91 4.95 16.86; H163 1.69 3.57 17.66; H164 -0.06 3.59 17.44; H165 1.08 2.10 15.75; H166 0.12 3.38 15.03; H167 4.18 4.07 14.85; H168 3.40 4.26 16.40; H169 3.23 1.76 16.65; H170 3.86 1.54 15.01; H171 4.89 2.20 16.29"}, "notes_on_the_results": {"doubts": ["Intermediate 1 lies 0.50 eV above the path's start. No path up to it was converged, so a higher saddle may lie there.", "By the surface after the step, O121–H140 parted too. The equation doesn't show that, and the energies include it."]}, "run_times": ["search for the lowest product with the learned potential PET-MAD and D3(BJ), 2 runs (171 to 187 atoms): 519 to 660 s each on 16 vCPUs (AMD EPYC).", "first guesses at the step's saddles with the learned potential PET-MAD and D3(BJ), 2 runs (171 to 187 atoms): 780 to 1,121 s each on 16 vCPUs (AMD EPYC).", "relaxations with a learned potential, and not DFT, 2 runs (155 to 171 atoms): 20 to 54 s each on one shared H100.", "checks of the proposed structures with the learned potential PET-MAD and D3(BJ), 3 runs (171 to 187 atoms): 101 to 243 s each on 8 vCPUs (AMD EPYC, Intel Xeon).", "r²SCAN+rVV10 relaxation in our DFT code, with the learned potential PET-MAD choosing the steps, 13 runs (154 to 171 atoms): 34 to 1,373 s each on 16 vCPUs (AMD EPYC, Intel Xeon).", "r²SCAN+rVV10 single point in our DFT code, with a search for lower electronic states, 17 runs (154 to 171 atoms): 47 to 216 s each on 16 vCPUs (AMD EPYC, Intel Xeon, Intel Xeon 6975P-C, Intel Xeon Platinum 8259CL).", "r²SCAN+rVV10 relaxation of a molecule in our DFT code, with the learned potential PET-MAD choosing the steps (33 atoms): 34 s on 16 vCPUs (AMD EPYC).", "r²SCAN+rVV10 single point of a molecule in our DFT code, with a search for lower electronic states (33 atoms): 33 s on 16 vCPUs (AMD EPYC).", "relaxations with the learned potential PET-MAD and D3(BJ), 2 runs (155 to 171 atoms): 156 to 177 s each on 16 vCPUs (AMD EPYC, Intel Xeon).", "search for the step's paths with the learned potential PET-MAD and D3(BJ) (171 atoms): 6,202 s on 16 vCPUs (AMD EPYC).", "searches for saddles and their ends with a learned potential, and not DFT, 3 runs (171 atoms): 41 to 249 s each on one shared H100.", "turning groups about their bonds, with no energies: 3 s on 4 vCPUs (AMD EPYC).", "r²SCAN+rVV10 search for saddles and their ends in our DFT code, with the learned potential PET-MAD choosing the steps, 2 runs (171 atoms): 1,234 to 2,541 s each on 16 vCPUs (AMD EPYC).", "r²SCAN+rVV10 relaxation of a molecule in our DFT code, with the learned potential PET-MAD choosing the steps, 2 runs (16 atoms): 37 to 68 s each on 8 vCPUs (AMD EPYC, Intel Xeon).", "r²SCAN+rVV10 single point of a molecule in our DFT code, with a search for lower electronic states, 2 runs (16 atoms): 42 to 94 s each on 8 vCPUs (AMD EPYC, Intel Xeon).", "rev-vdW-DF2 single point in our DFT code, with a search for lower electronic states, 2 runs (155 to 171 atoms): 55 to 63 s each on 16 vCPUs (Intel Xeon, Intel Xeon 6975P-C).", "RPBE single point in our DFT code, with a search for lower electronic states, 2 runs (155 to 171 atoms): 34 to 79 s each on 16 vCPUs (AMD EPYC, Intel Xeon).", "HSE06-D3(BJ) single point in our DFT code, with a search for lower electronic states, 2 runs (155 to 171 atoms): 17 to 23 s each on one H100.", "ωB97M-V single point in our DFT code, with a search for lower electronic states, 2 runs (155 to 171 atoms): 23 to 26 s each on one H100.", "rev-vdW-DF2 single point of a molecule in our DFT code, with a search for lower electronic states (16 atoms): 63 s on 8 vCPUs (Intel Xeon).", "RPBE single point of a molecule in our DFT code, with a search for lower electronic states (16 atoms): 36 s on 8 vCPUs (Intel Xeon).", "HSE06-D3(BJ) single point of a molecule in our DFT code, with a search for lower electronic states (16 atoms): 88 s on 8 vCPUs (Intel Xeon).", "ωB97M-V single point of a molecule in our DFT code, with a search for lower electronic states (16 atoms): 234 s on 8 vCPUs (Intel Xeon).", "rev-vdW-DF2 single points on 3 structures in our DFT code, with a search for lower electronic states (171 atoms): 383 s on 16 vCPUs (Intel Xeon).", "RPBE single points on 3 structures in our DFT code, with a search for lower electronic states (171 atoms): 121 s on 16 vCPUs (Intel Xeon).", "HSE06-D3(BJ) single points on 3 structures in our DFT code, with a search for lower electronic states (171 atoms): 79 s on one H100.", "ωB97M-V single points on 3 structures in our DFT code, with a search for lower electronic states (171 atoms): 111 s on one H100.", "r²SCAN+rVV10 force constants by finite differences in our DFT code, 4 runs (155 to 171 atoms): 817 to 2,879 s each on 16 vCPUs (AMD EPYC, Intel Xeon, Intel Xeon 6975P-C).", "r²SCAN+rVV10 force constants by finite differences in our DFT code (16 atoms): 536 s on 8 vCPUs (Intel Xeon)."]}